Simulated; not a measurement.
{"material": "amorphous SiO₂/largely crystalline HfO₂ with an oxide layer of 75% Ge and 25% B", "family": "dipole layers between amorphous silica and largely crystalline hafnia", "design": {"dopant": "Ge", "codopant": "B", "share": 25}, "added_cations_1e14_per_cm2": {"B": 1.81, "Ge": 5.44}, "method": "Learned potentials made this structure. NEP89 quenched the two films, and PET-MAD relaxed them, and then, with every mass set to 25 u, melted the middle of the stack at 5000 K, held it at 3200 K for 4.5 ps, cooled it to 1400 K in 9 ps and then to 100 K, and relaxed it. r²SCAN at 500 eV (PAW, Γ point, dipole correction) then relaxed it for up to 12 steps, towards 0.12 eV/Å. Atoms tagged 0 stayed where the potentials put them, and those tagged 2 moved as one body. The undoped stacks' and crystalline oxides' values were calculated beforehand in the DFT code, with the same PAW files. A threshold shift is the vacuum step of a blank, which is the same stack with a layer of HfO₂, less this stack's.", "check_against_measurements": "This method missed its check: for six elements, differences between mean shifts were 0.32 V off, where 0.25 was allowed and predicting no change gives 0.44. That supports a large change's direction, and not its size. The other quantities are unchecked. No measured shift was compared for B. No measured shift was compared for Ge.", "limits": "There is no silicon channel, gate metal or fixed charge, and the layer was put at the interface by hand. The potentials have no explicit long-range electrostatics. PET-MAD's energies favour large dipoles more than r²SCAN's do, so it probably exaggerates differences between layers. The slab's free faces can set its gap. The melt's height is fixed by an assumed volume for each oxide, which the added thickness mostly repeats.", "note": "This is one small glass. Its step scatters from glass to glass by 0.6 to 1.2 V, depending on the layer, so only the mean of many is a prediction. A state's shares are as the DFT code divides it among the atoms, and another division would give other shares.", "zero_of_the_shifts": "The blank only adds HfO₂ to HfO₂, which should shift nothing, yet its vacuum step lies 0.26 ± 0.05 V from that of the stack with no layer, for an unknown cause. So the zero of these shifts is unsure by about that much, and those from the blank were mostly more negative than the measured ones. This layer's mean shift is negative from the blank and positive from the stack with no layer, so the calculation doesn't show which way it moves a threshold.", "threshold_shift_of_all_cells_V": {"mean": -0.161, "standard_error": 0.087, "cells": 124, "mean_from_the_stack_with_no_layer": 0.099}, "left_out_of_the_mean_because": "the gap was under 0.2 eV", "r2SCAN": {"vacuum_step_hafnia_less_silica_eV": -1.504, "slab_gap_eV": 0.032, "highest_filled_state_shares": {"Si": 0.0, "O": 0.96, "Hf": 0.04, "Ge": 0.0, "B": 0.0}, "lowest_empty_state_shares": {"Si": 0.0, "O": 0.96, "Hf": 0.03, "Ge": 0.0, "B": 0.01}, "threshold_shift_V": -0.579, "largest_force_left_eV_per_angstrom": 0.081, "dopants": {"B": {"effective_coordination_number": 2.86, "oxygen_bond_angstrom": 1.368, "share_of_its_oxygens_on_Si": 0.33, "share_of_its_oxygens_on_Hf": 0.83}, "Ge": {"effective_coordination_number": 3.93, "oxygen_bond_angstrom": 1.767, "share_of_its_oxygens_on_Si": 0.48, "share_of_its_oxygens_on_Hf": 0.38}}, "Si_O_Si_bridges": 39, "oxygens_on_one_Si": 17, "O_O_bonds": 0}, "structure_from_the_learned_potentials": {"cell_angstrom": [10.5, 10.5, 29.0], "elements": "Si Si Si O O Si O Si O O O O O Si O Si O Si O O O Si O O Si O O O O O Si Si Si O Si Si O Si O O O O Si O Si O O O O O Si Si O O O Si Si O O O Si O O Si O O O O O O O O Hf O O O Hf O O O O O O O O O O O Hf Hf O O O O Hf O Hf Hf Hf Hf Hf O O O O Hf O Hf O Hf Hf O O O O Hf O O Hf O Hf Hf Hf O O Hf Hf O Hf Hf O O O O Hf O O O O O O O O O O O Ge Ge B O Ge O Ge Ge O O O B O Ge O O O O O O O", "tags": "10000010011110101010001000001111110011000001101000111111111011110110100012221221221222211111122111212121121212221121112221122111221221211122122111111111111111111111111", "positions_angstrom": [[3.653, 9.737, 12.434], [4.351, 6.326, 8.824], [2.448, 8.462, 7.975], [2.838, 4.144, 6.135], [7.627, 9.33, 5.277], [5.653, 1.527, 7.724], [5.114, 0.754, 9.031], [7.677, 0.293, 5.971], [6.146, 0.677, 6.405], [9.421, 4.988, 12.31], [6.521, 7.092, 13.795], [0.507, 5.935, 10.067], [2.403, 9.122, 13.229], [7.079, 5.138, 6.077], [7.2, 8.742, 11.668], [1.261, 4.443, 6.384], [2.274, 2.874, 12.148], [0.442, 7.311, 6.325], [3.563, 9.818, 10.825], [1.574, 8.473, 6.591], [0.241, 3.421, 5.583], [9.214, 2.897, 5.9], [8.06, 2.749, 11.665], [8.537, 1.519, 5.24], [8.112, 7.9, 5.907], [5.745, 7.101, 8.665], [7.882, 7.853, 7.528], [10.353, 6.924, 7.776], [10.272, 3.364, 10.245], [9.969, 0.632, 14.877], [0.19, 7.374, 9.337], [8.458, 7.851, 11.119], [5.798, 5.646, 14.13], [2.995, 0.791, 16.138], [7.291, 6.694, 8.517], [4.309, 4.074, 6.813], [3.035, 7.096, 15.008], [6.415, 8.562, 13.13], [3.362, 9.729, 8.323], [4.557, 2.524, 7.125], [8.149, 4.062, 5.515], [8.451, 0.153, 7.389], [8.473, 1.536, 8.258], [9.72, 8.355, 10.209], [3.654, 0.259, 9.529], [7.405, 5.312, 7.669], [1.486, 8.314, 9.254], [3.285, 7.091, 7.889], [7.002, 2.208, 8.327], [9.685, 7.836, 5.473], [1.916, 7.906, 14.211], [9.41, 2.174, 10.979], [7.963, 6.752, 9.975], [4.036, 6.189, 10.401], [10.176, 1.32, 12.122], [10.494, 1.61, 13.701], [2.918, 1.994, 13.322], [9.02, 1.206, 9.736], [1.602, 1.298, 13.999], [4.376, 4.826, 8.248], [6.243, 10.314, 15.64], [4.88, 8.781, 12.755], [3.894, 0.776, 12.887], [0.824, 4.406, 9.613], [0.984, 4.418, 8.004], [2.671, 1.535, 9.674], [9.035, 7.504, 12.583], [9.368, 2.627, 7.498], [6.779, 9.712, 14.232], [7.318, 6.586, 5.342], [1.026, 5.926, 5.747], [5.529, 4.662, 5.887], [1.819, 10.007, 19.414], [3.835, 6.365, 21.937], [6.322, 1.119, 23.696], [3.835, 9.865, 21.939], [4.063, 2.902, 19.174], [6.364, 6.366, 21.739], [1.117, 6.361, 21.76], [2.349, 4.142, 19.228], [6.321, 4.617, 23.694], [3.522, 1.112, 23.757], [0.67, 9.869, 17.826], [8.762, 8.113, 23.76], [1.076, 4.612, 23.716], [6.322, 8.122, 23.689], [9.091, 2.858, 21.945], [7.205, 6.272, 18.433], [1.564, 6.254, 19.436], [10.406, 7.183, 16.754], [4.086, 6.18, 18.212], [0.051, 4.636, 20.105], [5.316, 0.355, 17.979], [6.364, 9.872, 21.735], [2.374, 6.362, 23.34], [7.625, 9.203, 18.636], [3.308, 5.671, 16.395], [10.415, 3.806, 15.927], [10.209, 1.11, 22.24], [7.625, 2.026, 17.427], [7.615, 9.864, 23.324], [5.307, 8.235, 20.106], [1.118, 9.864, 21.759], [7.602, 10.445, 16.623], [4.889, 4.53, 20.182], [2.373, 2.861, 23.339], [8.424, 3.086, 16.144], [10.206, 4.61, 22.242], [6.282, 3.021, 18.595], [7.614, 6.363, 23.326], [2.373, 9.863, 23.34], [9.091, 9.861, 21.943], [1.716, 6.686, 17.46], [2.484, 1.539, 19.213], [6.366, 2.862, 21.737], [8.88, 5.373, 19.012], [0.144, 1.027, 20.131], [4.925, 1.239, 20.23], [7.614, 2.86, 23.326], [3.522, 8.113, 23.756], [4.953, 4.615, 22.22], [0.739, 2.709, 19.257], [5.581, 6.324, 19.447], [1.119, 2.857, 21.758], [3.837, 2.864, 21.941], [6.186, 10.136, 19.661], [1.036, 0.292, 16.131], [2.007, 8.092, 19.981], [4.952, 8.116, 22.218], [4.954, 1.115, 22.22], [3.388, 9.501, 18.131], [1.078, 8.114, 23.717], [8.76, 4.61, 23.758], [10.168, 6.995, 18.991], [10.207, 8.113, 22.242], [8.852, 8.406, 16.748], [7.732, 4.562, 20.497], [8.894, 3.059, 18.782], [1.078, 1.114, 23.717], [8.764, 1.109, 23.758], [0.527, 2.188, 17.142], [9.092, 6.362, 21.948], [3.521, 4.614, 23.755], [5.018, 9.395, 16.223], [4.601, 5.416, 13.013], [5.166, 5.47, 15.563], [7.796, 4.338, 12.326], [7.401, 2.902, 20.075], [4.447, 9.913, 17.43], [4.088, 3.247, 17.165], [4.148, 2.077, 15.902], [4.426, 3.445, 10.746], [10.05, 6.289, 13.314], [2.701, 3.148, 10.453], [6.646, 5.017, 11.164], [7.608, 1.144, 19.802], [9.827, 5.211, 17.264], [8.079, 9.273, 17.389], [3.765, 2.864, 14.382], [4.915, 4.999, 11.376], [10.239, 3.148, 14.044], [0.931, 8.598, 15.356], [6.98, 4.518, 13.848], [1.166, 6.897, 13.134], [5.83, 1.426, 15.647], [9.929, 6.008, 15.022], [1.801, 4.457, 15.919]]}, "structure_after_r2SCAN": {"cell_angstrom": [10.5, 10.5, 29.0], "elements": "Si Si Si O O Si O Si O O O O O Si O Si O Si O O O Si O O Si O O O O O Si Si Si O Si Si O Si O O O O Si O Si O O O O O Si Si O O O Si Si O O O Si O O Si O O O O O O O O Hf O O O Hf O O O O O O O O O O O Hf Hf O O O O Hf O Hf Hf Hf Hf Hf O O O O Hf O Hf O Hf Hf O O O O Hf O O Hf O Hf Hf Hf O O Hf Hf O Hf Hf O O O O Hf O O O O O O O O O O O Ge Ge B O Ge O Ge Ge O O O B O Ge O O O O O O O", "tags": "10000010011110101010001000001111110011000001101000111111111011110110100012221221221222211111122111212121121212221121112221122111221221211122122111111111111111111111111", "positions_angstrom": [[3.645, 9.645, 12.389], [4.351, 6.326, 8.824], [2.448, 8.462, 7.975], [2.838, 4.144, 6.135], [7.627, 9.33, 5.277], [5.653, 1.527, 7.724], [5.104, 0.77, 9.044], [7.677, 0.293, 5.971], [6.146, 0.677, 6.405], [9.4, 4.908, 12.259], [6.503, 7.01, 13.728], [0.492, 5.906, 10.073], [2.421, 8.987, 13.203], [7.079, 5.138, 6.077], [7.222, 8.67, 11.616], [1.261, 4.443, 6.384], [2.253, 2.642, 12.088], [0.442, 7.311, 6.325], [3.442, 9.937, 10.827], [1.574, 8.473, 6.591], [0.241, 3.421, 5.583], [9.214, 2.897, 5.9], [8.079, 2.642, 11.694], [8.537, 1.519, 5.24], [8.112, 7.9, 5.907], [5.745, 7.101, 8.665], [7.882, 7.853, 7.528], [10.353, 6.924, 7.776], [10.26, 3.319, 10.248], [9.946, 0.482, 14.807], [0.206, 7.35, 9.326], [8.491, 7.798, 11.085], [5.813, 5.553, 14.075], [3.0, 0.634, 16.131], [7.291, 6.694, 8.517], [4.309, 4.074, 6.813], [3.048, 6.943, 14.982], [6.376, 8.454, 13.009], [3.362, 9.729, 8.323], [4.557, 2.524, 7.125], [8.149, 4.062, 5.515], [8.451, 0.153, 7.389], [8.473, 1.536, 8.258], [9.733, 8.334, 10.189], [3.619, 0.303, 9.482], [7.405, 5.312, 7.669], [1.507, 8.282, 9.267], [3.285, 7.091, 7.889], [7.002, 2.208, 8.327], [9.685, 7.836, 5.473], [1.947, 7.748, 14.147], [9.417, 2.1, 10.959], [7.986, 6.692, 9.97], [4.037, 6.18, 10.406], [10.191, 1.191, 12.063], [10.493, 1.462, 13.632], [2.91, 1.837, 13.29], [9.022, 1.154, 9.719], [1.593, 1.125, 13.977], [4.376, 4.826, 8.248], [6.185, 10.18, 15.525], [4.853, 8.626, 12.562], [3.948, 0.62, 13.019], [0.797, 4.377, 9.603], [0.984, 4.418, 8.004], [2.63, 1.582, 9.511], [9.082, 7.463, 12.557], [9.368, 2.627, 7.498], [6.682, 9.63, 14.108], [7.318, 6.586, 5.342], [1.026, 5.926, 5.747], [5.529, 4.662, 5.887], [1.739, 9.888, 19.362], [3.826, 6.166, 21.823], [6.313, 0.92, 23.582], [3.826, 9.666, 21.824], [4.063, 2.724, 19.1], [6.355, 6.167, 21.625], [1.108, 6.162, 21.646], [2.327, 3.964, 19.139], [6.312, 4.418, 23.579], [3.513, 0.912, 23.643], [0.65, 9.716, 17.731], [8.753, 7.914, 23.645], [1.067, 4.413, 23.602], [6.313, 7.923, 23.575], [9.082, 2.659, 21.831], [7.199, 6.135, 18.342], [1.545, 6.02, 19.375], [10.387, 7.044, 16.654], [4.063, 6.037, 18.174], [0.036, 4.448, 19.989], [5.252, 0.182, 17.897], [6.355, 9.673, 21.621], [2.364, 6.163, 23.226], [7.6, 9.009, 18.512], [3.367, 5.516, 16.349], [10.319, 3.669, 15.841], [10.2, 0.911, 22.125], [7.616, 1.839, 17.334], [7.606, 9.664, 23.21], [5.301, 8.048, 19.989], [1.109, 9.664, 21.645], [7.541, 10.266, 16.518], [4.877, 4.34, 20.07], [2.364, 2.662, 23.225], [8.401, 2.886, 16.036], [10.197, 4.411, 22.128], [6.262, 2.821, 18.495], [7.605, 6.164, 23.212], [2.364, 9.664, 23.226], [9.082, 9.662, 21.829], [1.688, 6.452, 17.384], [2.464, 1.365, 19.134], [6.357, 2.662, 21.623], [8.86, 5.238, 18.932], [0.133, 0.823, 19.99], [4.93, 1.038, 20.102], [7.605, 2.66, 23.212], [3.513, 7.913, 23.642], [4.944, 4.416, 22.106], [0.704, 2.551, 19.147], [5.604, 6.141, 19.388], [1.11, 2.658, 21.643], [3.828, 2.665, 21.827], [6.185, 9.919, 19.575], [1.036, 0.103, 16.008], [2.031, 7.911, 19.815], [4.943, 7.917, 22.104], [4.945, 0.916, 22.105], [3.365, 9.364, 18.101], [1.068, 7.915, 23.603], [8.751, 4.41, 23.643], [10.164, 6.828, 18.937], [10.198, 7.914, 22.128], [8.818, 8.24, 16.608], [7.711, 4.373, 20.38], [8.897, 2.868, 18.681], [1.069, 0.915, 23.602], [8.755, 0.91, 23.644], [0.529, 2.068, 17.035], [9.083, 6.163, 21.833], [3.512, 4.415, 23.64], [4.964, 9.253, 16.128], [4.6, 5.303, 12.993], [5.209, 5.354, 15.53], [7.778, 4.252, 12.262], [7.392, 2.702, 19.976], [4.393, 9.76, 17.321], [4.035, 3.134, 17.096], [4.108, 1.946, 15.838], [4.37, 3.408, 10.729], [10.057, 6.196, 13.23], [2.656, 3.111, 10.422], [6.634, 4.921, 11.103], [7.596, 0.942, 19.672], [9.737, 5.084, 17.166], [8.033, 9.087, 17.257], [3.675, 2.779, 14.367], [4.902, 4.948, 11.331], [10.28, 3.011, 13.973], [0.945, 8.438, 15.292], [7.003, 4.442, 13.808], [1.206, 6.727, 13.094], [5.789, 1.294, 15.61], [9.951, 5.874, 14.944], [1.76, 4.347, 15.938]]}, "run_times": ["melt and quench of 2 cells with the learned potential PET-MAD, 64 runs (167 atoms): 2,628 to 5,734 s each on 4 vCPUs (AMD EPYC, Intel Xeon).", "r²SCAN relaxation, 127 runs (167 atoms): 89 to 947 s each on 16 vCPUs (AMD EPYC, Intel Xeon).", "HSE06 single point, 4 runs (167 atoms): 550 to 1,149 s each on 16 vCPUs (AMD EPYC, Intel Xeon)."]}